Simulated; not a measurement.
{"formula": "Fe3O2F4", "space_group": "C2/m", "property": "relaxed structure and formation energy", "method": {"name": "r²SCAN+U (U = 2.5 eV on Fe)", "program": "dft", "known_error": "On oxides and halides with a U in our tests, it missed measured formation enthalpies by 0.03 eV per atom and volumes by 1% on average. Its competing phases and elements may have used any of our builds. Put on one zero, their energies agreed within 0.13 meV per atom in nine of ten, but about one magnetic run in fifty ended in another state."}, "notes": ["A learned potential took the relaxation's first steps, and DFT finished it. No distortion of lower symmetry was looked for, except any that an order of spins or orbitals brings, so the crystal may be unstable against one.", "The hull is built from a list of measured and predicted phases of these elements, in the same method. Most of those were relaxed by a learned potential and then loosely by DFT, which in a few left the potential's cell as it was.", "The energies of the metals with a U, and of O₂, F₂ and Cl₂, each have a shift that is fitted to measured formation enthalpies.", "In our tests on fluorides of Cr and Co, the method favoured the metal's higher valence by about 0.2 eV per metal atom, which bears on the energy above the hull.", "A label such as Fe1 counts that element's sites, in the structure's order.", "The formation energy is relative to Fe's fitted energy, O₂'s fitted energy and F₂'s fitted energy.", "In our tests on five chlorides and bromides, the gap in r²SCAN with a U was up to 1.5 eV too narrow. We have tested no fluoride, whose gap may be several eV too narrow.", "r²SCAN+U can choose the wrong magnetic order, or give one to a crystal that really has none."], "caution": "Some of these results are doubtful; see the notes after them.", "structure": {"cell": {"a": 6.453, "b": 6.912, "c": 9.169, "beta": 90.58}, "sites": [["Fe", "2a", 0, 0, 0], ["Fe", "2d", 0, 0.5, 0.5], ["Fe", "4i", 0.0143, 0, 0.6558], ["Fe", "4i", 0.4687, 0, 0.8337], ["O", "4i", 0.175, 0, 0.832], ["O", "4i", 0.2043, 0, 0.496], ["F", "4g", 0, 0.2898, 0], ["F", "4i", 0.2161, 0, 0.1671], ["F", "8j", 0.0038, 0.2966, 0.3405]], "relaxed_in": "r²SCAN+U (U = 2.5 eV on Fe)", "before_relaxation": {"source": "a calculated one from the Materials Project", "space_group": "C2/m", "cell": {"a": 6.63, "b": 7.038, "c": 9.28, "beta": 90.54}, "sites": [["Fe", "2a", 0, 0, 0], ["Fe", "2d", 0, 0.5, 0.5], ["Fe", "4i", 0.0128, 0, 0.6573], ["Fe", "4i", 0.474, 0, 0.8354], ["O", "4i", 0.169, 0, 0.832], ["O", "4i", 0.2024, 0, 0.4961], ["F", "4g", 0, 0.2922, 0], ["F", "4i", 0.2103, 0, 0.1664], ["F", "8j", 0.0039, 0.3016, 0.3398]]}}, "values": {"formation_energy_eV_per_atom": -2.218, "energy_above_hull_meV_per_atom": 40, "band_gap_eV": 0.83, "gap_is_direct": false, "least_direct_gap_eV": 0.85, "density_g_per_cm3": 4.47, "volume_Å3_per_atom": 11.36, "magnetic_order": "ferrimagnetic", "kind_of_order_is_decided_in_this_method": true, "net_moment_μB_per_formula_unit": 1.0, "dimensions_of_bonding": 3, "is_polar": false, "nearest_neighbours_Å": {"Fe–O": 1.9, "Fe–F": 2.0}, "neighbours": {"Fe1 and Fe2": "2 O at 1.91 to 1.92 Å and 4 F at 2.00 to 2.06 Å [FeO₂F₄ octahedron, angles 79 to 101°]", "Fe3": "3 O (1 at 1.91, 1 at 1.92 and 1 at 1.97 Å) and 3 F (2 at 2.05 and 1 at 2.21 Å) [FeO₃F₃ octahedron, uneven bonds, angles 75 to 107°]", "Fe4": "1 O at 1.90 Å and 5 F (1 at 2.03, 2 at 2.11 and 2 at 2.14 Å) [FeOF₅ octahedron, uneven bonds, angles 82 to 95°]", "O1": "3 Fe (1 at 1.90, 1 at 1.91 and 1 at 1.92 Å)", "O2": "3 Fe (1 at 1.91, 1 at 1.92 and 1 at 1.97 Å)", "F1 and F3": "3 Fe at 2.00 to 2.14 Å", "F2": "3 Fe (1 at 2.03, 1 at 2.06 and 1 at 2.21 Å)"}, "shortest_distances_of_other_pairs_Å": {"Fe–Fe": 2.86}, "lowest_mixture_of_other_formulas": [{"formula": "Fe2O3", "space_group": "R-3c", "share_of_atoms": 0.37, "formation_energy_eV_per_atom": -1.703, "structure_is_from": "the Materials Project"}, {"formula": "FeF2", "space_group": "P4_2/mnm", "share_of_atoms": 0.333, "formation_energy_eV_per_atom": -2.537, "structure_is_from": "the Materials Project"}, {"formula": "FeF3", "space_group": "R-3c", "share_of_atoms": 0.296, "formation_energy_eV_per_atom": -2.638, "structure_is_from": "the Materials Project"}], "energy_above_that_mixture_meV_per_atom": 40}, "notes_on_the_results": {"notes": ["Through their 2 O and 4 F, Fe1 and Fe2 each share edges with 2 Fe, and corners with 8 Fe (Fe–O/F–Fe 126 to 136°). Through its 3 O and 3 F, Fe3 shares edges with 2 Fe, and corners with 8 Fe (Fe–O/F–Fe 123 to 136°). Through its 1 O and 5 F, Fe4 shares edges with 2 Fe, and corners with 8 Fe (Fe–O/F–Fe 123 to 133°).", "Another structure of this formula, one from the Materials Project in space group C2, lies 4 meV per atom below the crystal, which counts as a tie, and has nearly the same volume.", "Occupations of the d shells' natural orbitals, out of 1 for each spin, with U = 2.5 eV on Fe: Fe1, majority 1.00 × 2, 0.99 × 3 and minority 0.27, 0.15, 0.14, 0.09, 0.05; Fe2, majority 1.00, 0.99 × 3, 0.98 and minority 0.27, 0.14 × 2, 0.13, 0.08; Fe3, majority 1.00 × 2, 0.99 × 3 and minority 0.28, 0.17, 0.13, 0.11, 0.09; Fe4, majority 1.00 × 2, 0.99 × 2, 0.98 and minority 0.97, 0.13, 0.06, 0.05, 0.04.", "The electrons with a U may settle in several states, and this is the lowest that a search found in this cell.", "The band gap is indirect, from the zone-boundary point k = (0, 1, 0) to the zone-boundary point k = (0.5, 0.5, 0). Both edges of the gap belong to the majority spin. The least direct gap within one spin lies at the zone-boundary point k = (0.5, 0.5, 0). Here k is in the reciprocal axes of the conventional cell."]}, "run_times": {"relaxation_and_ground_state": ["The learned potential PET-OMat, first guess at the structure, which DFT may not use (18 atoms): 13 s on 4 vCPUs (AMD EPYC).", "r²SCAN+U single point, 6 runs (18 atoms): from 12 s (100 k-points, light settings) to 24 s (50 k-points, spin-polarised) on 4 vCPUs (AMD EPYC), summing to 1.9 min.", "r²SCAN+U single point, 40 runs (spin-polarised): from 10 s (18 atoms, 100 k-points, light settings) to 36 s (36 atoms, 54 k-points, light settings) on 16 vCPUs (AMD EPYC), summing to 13 min.", "r²SCAN+U search for the lowest filling of the orbitals, 2 runs (18 atoms, 16 k-points, spin-polarised, light settings): 17 s to 1.9 min each on 4 vCPUs (AMD EPYC).", "r²SCAN+U relaxation, 2 runs (18 atoms, 100 k-points, spin-polarised, 6 steps): 20 to 31 s each on 16 vCPUs (AMD EPYC).", "r²SCAN+U single point with band energies, 2 runs (18 atoms, 192 k-points, spin-polarised): 17 s (bands at 37 k-points) and 41 s (bands at 184 k-points) on 16 vCPUs (AMD EPYC).", "Together these used 4.2 vCPU-hours."]}}